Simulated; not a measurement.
{"formula": "Mn3CoAs4", "space_group": "P2/m", "property": "electric field gradients and quadrupole couplings", "method": {"name": "r²SCAN", "program": "dft", "known_error": "In our tests on 74 crystals, none a known magnet or with a U, 83 quadrupole couplings lay typically 10% from the measured ones, but small ones can be far off, and in four salts with nearly degenerate d orbitals Fe's Mössbauer splittings were mostly 1.6 to 3 times too large."}, "notes": ["The gradients are for atoms at rest. Vzz is the tensor's principal value of largest size. A coupling is the size of eQVzz/h, for the isotope's tabulated quadrupole moment Q (Stone, IAEA, INDC(NDS)-0833, 2021). A site's number counts its element's sites in the structure's order.", "The gradients are those of the magnetic state, whose order, uneven filling of the orbitals or slight distortion can give a site a gradient or an asymmetry that the structure's symmetry forbids. Where it makes a site's atoms differ, the largest is given. An NQR line leaves out the hyperfine field of that order, which would split it.", "The remaining notes are on the crystal's structure and ground state.", "r²SCAN puts the magnetic metals Cr, Fe and Co too low in energy beside many of their compounds, so one that has been made can seem unstable, most of all where that element is among its competing phases.", "r²SCAN can give a metal moments that are too large, or that the real one lacks, and can choose the wrong order.", "r²SCAN's large moments on Mn made several metals' volumes over 5% too large in our tests."], "caution": "Some of these results are doubtful; see the notes after them.", "structure": {"cell": {"a": 5.51, "b": 3.734, "c": 6.432, "beta": 90}, "sites": [["Mn", "1a", 0, 0, 0], ["Mn", "1d", 0.5, 0, 0], ["Mn", "1f", 0, 0.5, 0.5], ["Co", "1h", 0.5, 0.5, 0.5], ["As", "2m", 0.2722, 0, 0.3418], ["As", "2n", 0.2598, 0.5, 0.828]], "relaxed_in": "r²SCAN", "starting_structure": "a calculated one from the Open Quantum Materials Database"}, "values": {"sites": {"Mn1": {"Vzz_1e21_V_per_m2": -3.46, "asymmetry": 0.19, "isotope": "55Mn", "quadrupole_coupling_size_MHz": 27.6, "highest_NQR_line_MHz": 8.22}, "Mn2": {"Vzz_1e21_V_per_m2": -2.66, "asymmetry": 0.14, "isotope": "55Mn", "quadrupole_coupling_size_MHz": 21.2, "highest_NQR_line_MHz": 6.34}, "Mn3": {"Vzz_1e21_V_per_m2": -2.77, "asymmetry": 0.09, "isotope": "55Mn", "quadrupole_coupling_size_MHz": 22.1, "highest_NQR_line_MHz": 6.61}, "Co": {"Vzz_1e21_V_per_m2": -1.26, "asymmetry": 0.71, "isotope": "59Co", "quadrupole_coupling_size_MHz": 12.7, "highest_NQR_line_MHz": 2.59}, "As1": {"Vzz_1e21_V_per_m2": 3.82, "asymmetry": 0.13, "Vzz_axis": "at 51° to its shortest bond (to Co)", "isotope": "75As", "quadrupole_coupling_size_MHz": 28.7, "highest_NQR_line_MHz": 14.4}, "As2": {"Vzz_1e21_V_per_m2": 2.25, "asymmetry": 0.64, "Vzz_axis": "at 30° to its shortest bond (to Co)", "isotope": "75As", "quadrupole_coupling_size_MHz": 16.9, "highest_NQR_line_MHz": 9.0}}}, "ground_state": {"method": "r²SCAN", "program": "dft", "energy_above_hull_meV_per_atom": 33, "magnetic_order": "ferromagnetic"}, "notes_on_the_results": {"notes": ["By Löwdin's projections, As1's p orbital along the axis of Vzz holds 1.27 electrons, and the two across it 1.31 each on average; As2's p orbital along the axis of Vzz holds 1.30 electrons, and the two across it 1.32 each on average. These counts move charge from anions to cations, so they compare only between sites with like neighbours, and to about 0.03 electron. In our tests an imbalance of under 0.2 electron followed the gradient poorly.", "At Mn1, Mn2, Mn3 and Co, a coarser mesh of k-points may change the gradient by up to a quarter, or by 0.04 × 10²¹ V/m² where it is small.", "The remaining notes are on the crystal's structure and ground state.", "The crystal's relaxation began in space group Pm with 8 atoms in the primitive cell, and ended within 0.03 Å of the higher symmetry of space group P2/m."]}, "run_times": {"this_property": ["r²SCAN single point with electric field gradients, 2 runs (8 atoms, spin-polarised): 2.9 min (1,344 k-points) and 5.4 min (2,970 k-points) on 16 vCPUs (AMD EPYC).", "r²SCAN single point (8 atoms, 640 k-points, spin-polarised): 1.7 min on 16 vCPUs (AMD EPYC).", "Together these used 2.7 vCPU-hours."]}}